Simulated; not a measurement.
{"formula": "EuPd2Si2", "space_group": "I4/mmm", "property": "relaxed structure and ground state", "method": {"name": "r²SCAN+rVV10", "program": "dft", "in_general": "The crystal is relaxed with density functional theory in a plane-wave PAW code, using r²SCAN+rVV10, with spin. That is r²SCAN, a meta-GGA functional, with the nonlocal rVV10 term for dispersion forces. DFT starts from a learned potential's guess (PET-MAD or PET-OMat) where that lies near the starting structure, and from the starting structure too where the guess goes far. A few collinear magnetic orders are tried wherever a moment survives, and the relaxation keeps the starting symmetry unless such an order lowers it. All this is at 0 K, for perfectly ordered crystals, without zero-point energy, spin–orbit coupling or a Hubbard U.", "caveats": ["r²SCAN puts Eu's filled 4f levels too high, which narrows the gap of a compound of divalent Eu or closes it, and its volume can be 5% too small. It also binds trivalent Eu too weakly, by about 0.6 eV for each Eu atom beyond its usual error, in our test against measurement."]}, "notes": ["r²SCAN puts Eu's filled 4f levels too high, which narrows the gap of a compound of divalent Eu or closes it, and its volume can be 5% too small. It also binds trivalent Eu too weakly, by about 0.6 eV for each Eu atom beyond its usual error, in our test against measurement."], "structure": {"cell": {"a": 4.206, "c": 9.931}, "sites": [["Eu", "2a", 0, 0, 0], ["Pd", "4d", 0, 0.5, 0.25], ["Si", "4e", 0, 0, 0.3791]], "relaxed_in": "r²SCAN+rVV10", "starting_structure": "a calculated one from the Materials Project", "before_relaxation": {"space_group": "I4/mmm", "cell": {"a": 4.237, "c": 9.953}, "sites": [["Eu", "2a", 0, 0, 0], ["Pd", "4d", 0, 0.5, 0.25], ["Si", "4e", 0, 0, 0.3785]]}}, "values": {"volume_Å3_per_atom": 17.57, "density_g_per_cm3": 7.96, "formation_energy_eV_per_atom": -0.866, "cohesive_energy_eV_per_atom": 5.05, "band_gap_eV": 0.0, "magnetic_order": "antiferromagnetic", "net_spin_moment_μB_per_formula_unit": 0.0, "largest_atomic_spin_moment_μB": 6.7}, "notes_on_the_results": {"notes": ["Relaxed EuPd₂Si₂: space group I4/mmm, 5 atoms in the primitive cell, 17.57 Å³ per atom, 7.96 g/cm³", "Neighbours: Eu has 8 Si at 3.21 Å and 8 Pd at 3.25 Å [2 more Si at 3.76 Å]. Pd has 4 Si at 2.46 Å, 4 Pd at 2.97 Å and 4 Eu at 3.25 Å. Si has 1 Si at 2.40 Å, 4 Pd at 2.46 Å and 4 Eu at 3.21 Å [1 more Eu at 3.76 Å].", "Formation energy: −0.866 eV per atom, from distorted bcc Eu (space group Cmme, antiferromagnetic in r²SCAN+rVV10), fcc Pd (space group Fm-3m, ferromagnetic in r²SCAN+rVV10, unlike the real metal; the moments lower it by about 10 meV per atom) and Si (space group Fd-3m).", "Magnetism: antiferromagnetic, with no net moment. Spins are parallel out to 4.21 Å, and opposed in all of the Eu–Eu pairs at 5.79 Å and in none at 5.95 Å. The spins form alternating (001) layers, 5.0 Å apart. The moments within atomic spheres, whose radii are about 0.4 of each atom's shortest bond and so grow with it, are Eu ±6.70 μB.", "This is the lowest state found from four collinear starts. On the structure relaxed from parallel spins, rougher runs with fewer k-points give the states these energies in meV per Eu, by the share of Eu–Eu pairs that are opposed: this order (none at 4.22 Å and all at 5.78 Å), −18.6; all at 4.22 Å and half at 5.78 Å, −16.8; half at 4.22 Å and half at 5.78 Å, −6.5; parallel, 0. With each relaxed and with the full k-points, this state lies 20 meV per Eu below parallel spins.", "Band gap (r²SCAN+rVV10): none, so it is a metal. The density of states at the Fermi level, averaged over about 0.1 eV, is 0.76 per eV per atom."]}, "run_times": {"this_calculation": ["r²SCAN+rVV10 single point, 7 runs (spin-polarised): from 8 s (5 atoms, 128 k-points) to 14 s (5 atoms, 972 k-points) on 4 vCPUs (AMD EPYC), summing to 65 s.", "r²SCAN+rVV10 single point, 3 runs (10 atoms, spin-polarised): from 13 s (216 k-points, light settings) to 15 s (256 k-points, light settings) on 16 vCPUs (Intel Xeon), summing to 41 s.", "r²SCAN+rVV10 relaxation, 2 runs (spin-polarised, 5 steps): 14 s (10 atoms, 486 k-points) and 24 s (5 atoms, 512 k-points) on 16 vCPUs.", "r²SCAN+rVV10 single point with band energies (10 atoms, 486 k-points, bands at 126 k-points, spin-polarised): 20 s on 16 vCPUs (Intel Xeon).", "Together these used 31 vCPU-minutes."]}}